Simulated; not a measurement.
{"material": "amorphous Si₀.₈P₀.₂O₂.₁ on 4H-SiC", "family": "amorphous insulators on GaN and silicon carbide", "design": {"channel": "4H-SiC", "host": "Si", "guest": "P", "share": 0.2, "nitrogen": 0}, "what": "one periodic stack of amorphous Si₀.₈P₀.₂O₂.₁ and 4H-SiC(0001), with two interfaces", "formula": "C120H24O75P6Si144", "method": "Quenched from the melt with the learned potential PET-MAD, and partly relaxed in r²SCAN with the channel's inner planes held. The barriers use this stack's line-up, HSE06 edges for the channel, and dielectric-dependent PBE0 edges for the vibrating glass. The channel is two mirrored halves, whose backs are capped with hydrogen and face each other across a gap.", "check_against_measurements": {"summary": "Barriers for holes were compared with 18 photoemission values from three groups, mostly of simple oxides on GaN. A change of insulator within one group's values was 0.63 eV off, against 1.03 eV for predicting no change, but among the metal oxides alone it was hardly better than predicting no change. Barriers for electrons failed the same check (1.6 eV off, no better than no change), and oxynitrides, the interface's own dipole and the other properties are unchecked.", "properties": {"barrier for holes": {"bar": "missed, with an error in a change of 0.63 eV, where 0.5 was allowed and predicting no change gives 1.03", "least_change_taken_as_resolved": "0.65 eV"}}, "failed": {"barrier for electrons": "an error in a change of 1.63 eV, against a bar of 0.50 and 1.60 for predicting no change"}}, "known_limit": "Against 12 measured cases on GaN and SiC, ten of this method's conduction edges were within about 0.8 eV, as often high as low. MgO's was about 3 eV too low, and that of an oxide of Al and Ti 1.5 eV too high. So a change in the barrier for electrons between insulators was no better than predicting none.", "caveats": ["By our own rule, a cell is partly crystallised if its cations' strongest Bragg peak is over half a perfect crystal's. Glassy ones have 0.15 to 0.4 of it, and some lie between.", "The hybrid's gaps of these glasses can miss those of real films by about 2 eV either way. Silica's is 9.9 eV against a measured 8.9 (Afanas'ev and Stesmans, 2000), and MgO's barriers on GaN are 2.3 eV for holes and 0.1 for electrons, against a measured 1.2 and 2.8 (Supardan and colleagues, 2019)."], "against_photoemission": "This very pair wasn't compared. In the check's SiO₂ on 4H-SiC, the insulator's conduction edge over the channel's valence edge is 0.13 eV above one group's measured value, and the barrier for holes is 0.88 eV above one group's measured value. This design may miss by another amount.", "quench_ps": 13.8, "partly_crystallised": false, "strongest_bragg_peak_of_the_cations": 0.254, "barriers_ev": {"electrons": 3.922, "holes": 2.169}, "r2scan_gap_at_one_k_point_ev": 1.908, "largest_force_left_ev_angstrom": 0.093, "structure_from_learned_potential": {"lattice_angstrom": [[9.228, 5.328, 0.0], [-9.228, 5.328, 0.0], [0.0, 0.0, 43.172]], "sites_fractional": [["Si", 0.994, 0.4933, 0.634], ["Si", 0.1646, 0.837, 0.6346], ["Si", 0.0006, 0.0083, 0.6378], ["Si", 0.1723, 0.3439, 0.6343], ["Si", 0.3501, 0.6724, 0.6377], ["Si", 0.3365, 0.174, 0.6351], ["Si", 0.5032, 0.502, 0.6328], ["Si", 0.6701, 0.8378, 0.6346], ["Si", 0.4922, 0.0016, 0.6372], ["Si", 0.6638, 0.3359, 0.6317], ["Si", 0.8378, 0.6704, 0.6347], ["Si", 0.8308, 0.1689, 0.6343], ["C", 0.1698, 0.6656, 0.6241], ["C", 0.3308, 0.0034, 0.6206], ["C", 0.1676, 0.1719, 0.6221], ["C", 0.3385, 0.5061, 0.6196], ["C", 0.503, 0.8405, 0.621], ["C", 0.4988, 0.3351, 0.6176], ["C", 0.6703, 0.6704, 0.6204], ["C", 0.8354, 0.0049, 0.6211], ["C", 0.6632, 0.1661, 0.6209], ["C", 0.8345, 0.5026, 0.6193], ["C", 0.9998, 0.8402, 0.6205], ["C", 0.9997, 0.3324, 0.6196], ["Si", 0.1678, 0.6662, 0.5777], ["Si", 0.3331, 0.0009, 0.5767], ["Si", 0.1666, 0.1671, 0.5772], ["Si", 0.3342, 0.5015, 0.5762], ["Si", 0.5001, 0.8347, 0.577], ["Si", 0.4993, 0.3333, 0.5753], ["Si", 0.6675, 0.6673, 0.5764], ["Si", 0.834, 0.0008, 0.5768], ["Si", 0.6654, 0.1655, 0.5766], ["Si", 0.8337, 0.5008, 0.5759], ["Si", 0.9998, 0.8353, 0.5767], ["Si", 0.9998, 0.3328, 0.576], ["C", 0.1667, 0.5, 0.562], ["C", 0.3333, 0.8333, 0.562], ["C", 0.1667, 1.0, 0.562], ["C", 0.3333, 0.3333, 0.562], ["C", 0.5, 0.6667, 0.562], ["C", 0.5, 0.1667, 0.562], ["C", 0.6667, 0.5, 0.562], ["C", 0.8333, 0.8333, 0.562], ["C", 0.6667, 1.0, 0.562], ["C", 0.8333, 0.3333, 0.562], ["C", 0.0, 0.6667, 0.562], ["C", 0.0, 0.1667, 0.562], ["Si", 0.1667, 0.5, 0.5181], ["Si", 0.3333, 0.8333, 0.5181], ["Si", 0.1667, 1.0, 0.5181], ["Si", 0.3333, 0.3333, 0.5181], ["Si", 0.5, 0.6667, 0.5181], ["Si", 0.5, 0.1667, 0.5181], ["Si", 0.6667, 0.5, 0.5181], ["Si", 0.8333, 0.8333, 0.5181], ["Si", 0.6667, 1.0, 0.5181], ["Si", 0.8333, 0.3333, 0.5181], ["Si", 0.0, 0.6667, 0.5181], ["Si", 0.0, 0.1667, 0.5181], ["C", 0.1667, 0.6667, 0.5035], ["C", 0.3333, 0.0, 0.5035], ["C", 0.1667, 0.1667, 0.5035], ["C", 0.3333, 0.5, 0.5035], ["C", 0.5, 0.8333, 0.5035], ["C", 0.5, 0.3333, 0.5035], ["C", 0.6667, 0.6667, 0.5035], ["C", 0.8333, 0.0, 0.5035], ["C", 0.6667, 0.1667, 0.5035], ["C", 0.8333, 0.5, 0.5035], ["C", 0.0, 0.8333, 0.5035], ["C", 0.0, 0.3333, 0.5035], ["Si", 0.1667, 0.6667, 0.4598], ["Si", 0.3333, 0.0, 0.4598], ["Si", 0.1667, 0.1667, 0.4598], ["Si", 0.3333, 0.5, 0.4598], ["Si", 0.5, 0.8333, 0.4598], ["Si", 0.5, 0.3333, 0.4598], ["Si", 0.6667, 0.6667, 0.4598], ["Si", 0.8333, 0.0, 0.4598], ["Si", 0.6667, 0.1667, 0.4598], ["Si", 0.8333, 0.5, 0.4598], ["Si", 0.0, 0.8333, 0.4598], ["Si", 0.0, 0.3333, 0.4598], ["C", 1.0, 0.5, 0.4454], ["C", 0.1667, 0.8333, 0.4454], ["C", 0.0, 0.0, 0.4454], ["C", 0.1667, 0.3333, 0.4454], ["C", 0.3333, 0.6667, 0.4454], ["C", 0.3333, 0.1667, 0.4454], ["C", 0.5, 0.5, 0.4454], ["C", 0.6667, 0.8333, 0.4454], ["C", 0.5, 1.0, 0.4454], ["C", 0.6667, 0.3333, 0.4454], ["C", 0.8333, 0.6667, 0.4454], ["C", 0.8333, 0.1667, 0.4454], ["Si", 1.0, 0.5, 0.4015], ["Si", 0.1667, 0.8333, 0.4015], ["Si", 0.0, 0.0, 0.4015], ["Si", 0.1667, 0.3333, 0.4015], ["Si", 0.3333, 0.6667, 0.4015], ["Si", 0.3333, 0.1667, 0.4015], ["Si", 0.5, 0.5, 0.4015], ["Si", 0.6667, 0.8333, 0.4015], ["Si", 0.5, 1.0, 0.4015], ["Si", 0.6667, 0.3333, 0.4015], ["Si", 0.8333, 0.6667, 0.4015], ["Si", 0.8333, 0.1667, 0.4015], ["C", 0.1667, 0.6667, 0.3869], ["C", 0.3333, 0.0, 0.3869], ["C", 0.1667, 0.1667, 0.3869], ["C", 0.3333, 0.5, 0.3869], ["C", 0.5, 0.8333, 0.3869], ["C", 0.5, 0.3333, 0.3869], ["C", 0.6667, 0.6667, 0.3869], ["C", 0.8333, 0.0, 0.3869], ["C", 0.6667, 0.1667, 0.3869], ["C", 0.8333, 0.5, 0.3869], ["C", 0.0, 0.8333, 0.3869], ["C", 0.0, 0.3333, 0.3869], ["H", 0.1667, 0.6667, 0.3621], ["H", 0.3333, 0.0, 0.3621], ["H", 0.1667, 0.1667, 0.3621], ["H", 0.3333, 0.5, 0.3621], ["H", 0.5, 0.8333, 0.3621], ["H", 0.5, 0.3333, 0.3621], ["H", 0.6667, 0.6667, 0.3621], ["H", 0.8333, 0.0, 0.3621], ["H", 0.6667, 0.1667, 0.3621], ["H", 0.8333, 0.5, 0.3621], ["H", 0.0, 0.8333, 0.3621], ["H", 0.0, 0.3333, 0.3621], ["Si", 0.0025, 0.5041, 0.0001], ["Si", 0.1674, 0.8332, 0.0004], ["Si", 0.0054, 0.005, 0.0015], ["Si", 0.174, 0.3394, 0.0004], ["Si", 0.3305, 0.6731, 0.0001], ["Si", 0.3342, 0.164, 0.9999], ["Si", 0.4973, 0.4983, 0.0011], ["Si", 0.6613, 0.8276, 0.0011], ["Si", 0.5096, 0.0076, 0.9986], ["Si", 0.6731, 0.3333, 0.9998], ["Si", 0.8296, 0.6721, 0.9975], ["Si", 0.837, 0.1595, 0.0007], ["C", 0.1658, 0.6679, 0.0162], ["C", 0.337, 0.9999, 0.0137], ["C", 0.172, 0.1722, 0.015], ["C", 0.3352, 0.506, 0.0146], ["C", 0.4996, 0.8368, 0.0139], ["C", 0.5023, 0.3326, 0.0135], ["C", 0.6638, 0.663, 0.015], ["C", 0.8328, 0.9937, 0.0156], ["C", 0.6737, 0.1686, 0.0151], ["C", 0.8349, 0.5055, 0.0127], ["C", 0.0003, 0.8346, 0.0135], ["C", 0.0027, 0.3339, 0.013], ["Si", 0.1665, 0.667, 0.059], ["Si", 0.3342, 0.9998, 0.058], ["Si", 0.1678, 0.1679, 0.0587], ["Si", 0.3336, 0.5013, 0.0586], ["Si", 0.4996, 0.8343, 0.0582], ["Si", 0.5005, 0.3331, 0.0581], ["Si", 0.6664, 0.6658, 0.0586], ["Si", 0.8329, 0.9986, 0.0589], ["Si", 0.6678, 0.1667, 0.0585], ["Si", 0.8336, 0.5016, 0.0576], ["Si", 0.9995, 0.8329, 0.058], ["Si", 0.0005, 0.3335, 0.058], ["C", 0.1667, 0.5, 0.0728], ["C", 0.3333, 0.8333, 0.0728], ["C", 0.1667, 1.0, 0.0728], ["C", 0.3333, 0.3333, 0.0728], ["C", 0.5, 0.6667, 0.0728], ["C", 0.5, 0.1667, 0.0728], ["C", 0.6667, 0.5, 0.0728], ["C", 0.8333, 0.8333, 0.0728], ["C", 0.6667, 1.0, 0.0728], ["C", 0.8333, 0.3333, 0.0728], ["C", 0.0, 0.6667, 0.0728], ["C", 0.0, 0.1667, 0.0728], ["Si", 0.1667, 0.5, 0.1166], ["Si", 0.3333, 0.8333, 0.1166], ["Si", 0.1667, 1.0, 0.1166], ["Si", 0.3333, 0.3333, 0.1166], ["Si", 0.5, 0.6667, 0.1166], ["Si", 0.5, 0.1667, 0.1166], ["Si", 0.6667, 0.5, 0.1166], ["Si", 0.8333, 0.8333, 0.1166], ["Si", 0.6667, 1.0, 0.1166], ["Si", 0.8333, 0.3333, 0.1166], ["Si", 0.0, 0.6667, 0.1166], ["Si", 0.0, 0.1667, 0.1166], ["C", 0.1667, 0.6667, 0.1313], ["C", 0.3333, 0.0, 0.1313], ["C", 0.1667, 0.1667, 0.1313], ["C", 0.3333, 0.5, 0.1313], ["C", 0.5, 0.8333, 0.1313], ["C", 0.5, 0.3333, 0.1313], ["C", 0.6667, 0.6667, 0.1313], ["C", 0.8333, 0.0, 0.1313], ["C", 0.6667, 0.1667, 0.1313], ["C", 0.8333, 0.5, 0.1313], ["C", 0.0, 0.8333, 0.1313], ["C", 0.0, 0.3333, 0.1313], ["Si", 0.1667, 0.6667, 0.175], ["Si", 0.3333, 0.0, 0.175], ["Si", 0.1667, 0.1667, 0.175], ["Si", 0.3333, 0.5, 0.175], ["Si", 0.5, 0.8333, 0.175], ["Si", 0.5, 0.3333, 0.175], ["Si", 0.6667, 0.6667, 0.175], ["Si", 0.8333, 0.0, 0.175], ["Si", 0.6667, 0.1667, 0.175], ["Si", 0.8333, 0.5, 0.175], ["Si", 0.0, 0.8333, 0.175], ["Si", 0.0, 0.3333, 0.175], ["C", 1.0, 0.5, 0.1894], ["C", 0.1667, 0.8333, 0.1894], ["C", 0.0, 0.0, 0.1894], ["C", 0.1667, 0.3333, 0.1894], ["C", 0.3333, 0.6667, 0.1894], ["C", 0.3333, 0.1667, 0.1894], ["C", 0.5, 0.5, 0.1894], ["C", 0.6667, 0.8333, 0.1894], ["C", 0.5, 1.0, 0.1894], ["C", 0.6667, 0.3333, 0.1894], ["C", 0.8333, 0.6667, 0.1894], ["C", 0.8333, 0.1667, 0.1894], ["Si", 1.0, 0.5, 0.2333], ["Si", 0.1667, 0.8333, 0.2333], ["Si", 0.0, 0.0, 0.2333], ["Si", 0.1667, 0.3333, 0.2333], ["Si", 0.3333, 0.6667, 0.2333], ["Si", 0.3333, 0.1667, 0.2333], ["Si", 0.5, 0.5, 0.2333], ["Si", 0.6667, 0.8333, 0.2333], ["Si", 0.5, 1.0, 0.2333], ["Si", 0.6667, 0.3333, 0.2333], ["Si", 0.8333, 0.6667, 0.2333], ["Si", 0.8333, 0.1667, 0.2333], ["C", 0.1667, 0.6667, 0.2479], ["C", 0.3333, 0.0, 0.2479], ["C", 0.1667, 0.1667, 0.2479], ["C", 0.3333, 0.5, 0.2479], ["C", 0.5, 0.8333, 0.2479], ["C", 0.5, 0.3333, 0.2479], ["C", 0.6667, 0.6667, 0.2479], ["C", 0.8333, 0.0, 0.2479], ["C", 0.6667, 0.1667, 0.2479], ["C", 0.8333, 0.5, 0.2479], ["C", 0.0, 0.8333, 0.2479], ["C", 0.0, 0.3333, 0.2479], ["H", 0.1667, 0.6667, 0.2727], ["H", 0.3333, 0.0, 0.2727], ["H", 0.1667, 0.1667, 0.2727], ["H", 0.3333, 0.5, 0.2727], ["H", 0.5, 0.8333, 0.2727], ["H", 0.5, 0.3333, 0.2727], ["H", 0.6667, 0.6667, 0.2727], ["H", 0.8333, 0.0, 0.2727], ["H", 0.6667, 0.1667, 0.2727], ["H", 0.8333, 0.5, 0.2727], ["H", 0.0, 0.8333, 0.2727], ["H", 0.0, 0.3333, 0.2727], ["Si", 0.1595, 0.6775, 0.7385], ["O", 0.8602, 0.6709, 0.6722], ["O", 0.861, 0.5442, 0.9027], ["O", 0.9989, 0.8561, 0.7176], ["O", 0.0208, 0.4292, 0.8055], ["Si", 0.4313, 0.9609, 0.7124], ["O", 0.3393, 0.3098, 0.9185], ["O", 0.8073, 0.6892, 0.9599], ["O", 0.8298, 0.9133, 0.923], ["Si", 0.2308, 0.255, 0.7514], ["O", 0.1407, 0.6696, 0.9101], ["O", 0.8789, 0.5865, 0.8072], ["O", 0.0083, 0.3217, 0.7149], ["O", 0.3137, 0.898, 0.8666], ["Si", 0.9769, 0.9937, 0.7137], ["O", 0.9994, 0.1853, 0.9149], ["O", 0.8208, 0.7607, 0.7701], ["O", 0.593, 0.0663, 0.8628], ["O", 0.8049, 0.5347, 0.7482], ["O", 0.5991, 0.698, 0.7256], ["O", 0.4407, 0.1632, 0.8101], ["O", 0.2791, 0.8377, 0.7264], ["O", 0.6452, 0.3364, 0.6689], ["Si", 0.512, 0.3484, 0.685], ["O", 0.4431, 0.5426, 0.8618], ["O", 0.028, 0.5718, 0.8559], ["O", 0.8704, 0.1823, 0.8631], ["O", 0.3366, 0.3271, 0.8257], ["Si", 0.7266, 0.7573, 0.9384], ["Si", 0.9032, 0.2442, 0.8979], ["Si", 0.7362, 0.1683, 0.8423], ["Si", 0.3465, 0.1585, 0.9251], ["O", 0.5414, 0.0352, 0.9612], ["Si", 0.1594, 0.6724, 0.9475], ["O", 0.1626, 0.8148, 0.9625], ["Si", 0.7177, 0.8108, 0.7517], ["O", 0.4059, 0.6819, 0.6741], ["O", 0.2178, 0.6038, 0.7714], ["P", 0.4157, 0.4967, 0.827], ["O", 0.3061, 0.6784, 0.9623], ["P", 0.9958, 0.5564, 0.8917], ["O", 0.4604, 0.9963, 0.6742], ["P", 0.1711, 0.4728, 0.7916], ["O", 0.224, 0.0295, 0.9063], ["O", 0.1827, 0.3788, 0.671], ["P", 0.3393, 0.4232, 0.9397], ["O", 0.4606, 0.1055, 0.7299], ["Si", 0.1889, 0.9459, 0.8718], ["O", 0.2211, 0.5812, 0.7174], ["Si", 0.9237, 0.0638, 0.9411], ["Si", 0.6888, 0.3756, 0.7389], ["O", 0.0684, 0.7199, 0.7655], ["O", 0.3372, 0.2034, 0.764], ["O", 0.6271, 0.2804, 0.7692], ["O", 0.0094, 0.4173, 0.8987], ["Si", 0.8982, 0.6605, 0.773], ["Si", 0.4595, 0.1418, 0.7701], ["O", 0.0237, 0.5256, 0.9625], ["Si", 0.627, 0.1824, 0.9388], ["O", 0.6796, 0.8397, 0.6721], ["O", 0.952, 0.4463, 0.6715], ["P", 0.388, 0.2131, 0.8379], ["Si", 0.0065, 0.7448, 0.694], ["O", 0.8239, 0.9508, 0.7297], ["O", 0.1681, 0.3378, 0.7769], ["O", 0.5398, 0.8965, 0.7165], ["O", 0.2031, 0.3592, 0.961], ["O", 0.562, 0.3834, 0.72], ["O", 0.3262, 0.152, 0.9627], ["O", 0.2769, 0.5174, 0.82], ["O", 0.5033, 0.1821, 0.918], ["O", 0.6328, 0.8579, 0.7758], ["O", 0.6844, 0.3209, 0.9625], ["O", 0.0251, 0.6273, 0.7126], ["O", 0.3614, 0.2054, 0.6729], ["O", 0.291, 0.3793, 0.7246], ["O", 0.8457, 0.1306, 0.9639], ["O", 0.4905, 0.2839, 0.8632], ["O", 0.3459, 0.5391, 0.9177], ["O", 0.6193, 0.6613, 0.9107], ["Si", 0.9221, 0.4854, 0.8263], ["O", 0.6391, 0.8, 0.964], ["O", 0.9966, 0.0274, 0.6758], ["Si", 0.1884, 0.427, 0.7067], ["O", 0.0301, 0.8224, 0.8698], ["O", 0.7527, 0.1968, 0.9161], ["O", 0.5367, 0.5746, 0.806], ["P", 0.8882, 0.3176, 0.6945], ["Si", 0.5497, 0.7704, 0.698], ["O", 0.1479, 0.8387, 0.6718], ["O", 0.4718, 0.9931, 0.778], ["O", 0.0927, 0.1226, 0.7352], ["Si", 0.4612, 0.9, 0.8598], ["O", 0.7808, 0.337, 0.8367], ["O", 0.5082, 0.4881, 0.6705], ["O", 0.718, 0.0874, 0.8097], ["O", 0.4768, 0.7897, 0.885], ["O", 0.4796, 0.8448, 0.8258], ["Si", 0.5731, 0.9444, 0.7961], ["O", 0.7753, 0.3113, 0.7167], ["Si", 0.4792, 0.644, 0.8923], ["O", 0.0228, 0.0302, 0.9642], ["O", 0.2368, 0.0837, 0.8468], ["O", 0.4732, 0.4866, 0.9619], ["O", 0.8256, 0.1806, 0.6736]]}, "structure_after_r2scan": {"lattice_angstrom": [[9.228, 5.328, 0.0], [-9.228, 5.328, 0.0], [0.0, 0.0, 43.172]], "sites_fractional": [["Si", 0.9909, 0.4897, 0.6344], ["Si", 0.1635, 0.8347, 0.6347], ["Si", 0.9987, 0.0044, 0.6376], ["Si", 0.1698, 0.3409, 0.6343], ["Si", 0.3467, 0.6695, 0.6374], ["Si", 0.3347, 0.1713, 0.635], ["Si", 0.5014, 0.4996, 0.6329], ["Si", 0.6677, 0.8344, 0.6344], ["Si", 0.4908, 0.9984, 0.6371], ["Si", 0.6624, 0.3339, 0.6319], ["Si", 0.8368, 0.6679, 0.6346], ["Si", 0.8292, 0.1656, 0.6341], ["C", 0.1673, 0.6629, 0.6242], ["C", 0.3297, 0.0011, 0.6206], ["C", 0.1658, 0.1695, 0.6221], ["C", 0.3364, 0.5033, 0.6197], ["C", 0.5013, 0.8378, 0.6208], ["C", 0.4976, 0.3331, 0.6176], ["C", 0.6689, 0.6678, 0.6204], ["C", 0.8336, 0.0017, 0.6211], ["C", 0.6621, 0.1642, 0.621], ["C", 0.8328, 0.5002, 0.6193], ["C", 0.9989, 0.8377, 0.6203], ["C", 0.9981, 0.3302, 0.6197], ["Si", 0.1671, 0.6654, 0.5778], ["Si", 0.3328, 0.0005, 0.5768], ["Si", 0.1663, 0.1666, 0.5773], ["Si", 0.3341, 0.5009, 0.5763], ["Si", 0.4999, 0.8342, 0.577], ["Si", 0.4991, 0.333, 0.5753], ["Si", 0.6673, 0.6668, 0.5765], ["Si", 0.8337, 0.0003, 0.5768], ["Si", 0.6651, 0.1651, 0.5767], ["Si", 0.8334, 0.5003, 0.576], ["Si", 0.9996, 0.8349, 0.5768], ["Si", 0.9995, 0.3325, 0.5762], ["C", 0.1667, 0.5, 0.562], ["C", 0.3333, 0.8333, 0.562], ["C", 0.1667, 1.0, 0.562], ["C", 0.3333, 0.3333, 0.562], ["C", 0.5, 0.6667, 0.562], ["C", 0.5, 0.1667, 0.562], ["C", 0.6667, 0.5, 0.562], ["C", 0.8333, 0.8333, 0.562], ["C", 0.6667, 1.0, 0.562], ["C", 0.8333, 0.3333, 0.562], ["C", 0.0, 0.6667, 0.562], ["C", 0.0, 0.1667, 0.562], ["Si", 0.1667, 0.5, 0.5181], ["Si", 0.3333, 0.8333, 0.5181], ["Si", 0.1667, 1.0, 0.5181], ["Si", 0.3333, 0.3333, 0.5181], ["Si", 0.5, 0.6667, 0.5181], ["Si", 0.5, 0.1667, 0.5181], ["Si", 0.6667, 0.5, 0.5181], ["Si", 0.8333, 0.8333, 0.5181], ["Si", 0.6667, 1.0, 0.5181], ["Si", 0.8333, 0.3333, 0.5181], ["Si", 0.0, 0.6667, 0.5181], ["Si", 0.0, 0.1667, 0.5181], ["C", 0.1667, 0.6667, 0.5035], ["C", 0.3333, 0.0, 0.5035], ["C", 0.1667, 0.1667, 0.5035], ["C", 0.3333, 0.5, 0.5035], ["C", 0.5, 0.8333, 0.5035], ["C", 0.5, 0.3333, 0.5035], ["C", 0.6667, 0.6667, 0.5035], ["C", 0.8333, 0.0, 0.5035], ["C", 0.6667, 0.1667, 0.5035], ["C", 0.8333, 0.5, 0.5035], ["C", 0.0, 0.8333, 0.5035], ["C", 0.0, 0.3333, 0.5035], ["Si", 0.1667, 0.6667, 0.4598], ["Si", 0.3333, 0.0, 0.4598], ["Si", 0.1667, 0.1667, 0.4598], ["Si", 0.3333, 0.5, 0.4598], ["Si", 0.5, 0.8333, 0.4598], ["Si", 0.5, 0.3333, 0.4598], ["Si", 0.6667, 0.6667, 0.4598], ["Si", 0.8333, 0.0, 0.4598], ["Si", 0.6667, 0.1667, 0.4598], ["Si", 0.8333, 0.5, 0.4598], ["Si", 0.0, 0.8333, 0.4598], ["Si", 0.0, 0.3333, 0.4598], ["C", 1.0, 0.5, 0.4454], ["C", 0.1667, 0.8333, 0.4454], ["C", 0.0, 0.0, 0.4454], ["C", 0.1667, 0.3333, 0.4454], ["C", 0.3333, 0.6667, 0.4454], ["C", 0.3333, 0.1667, 0.4454], ["C", 0.5, 0.5, 0.4454], ["C", 0.6667, 0.8333, 0.4454], ["C", 0.5, 1.0, 0.4454], ["C", 0.6667, 0.3333, 0.4454], ["C", 0.8333, 0.6667, 0.4454], ["C", 0.8333, 0.1667, 0.4454], ["Si", 1.0, 0.5, 0.4015], ["Si", 0.1667, 0.8333, 0.4015], ["Si", 0.0, 0.0, 0.4015], ["Si", 0.1667, 0.3333, 0.4015], ["Si", 0.3333, 0.6667, 0.4015], ["Si", 0.3333, 0.1667, 0.4015], ["Si", 0.5, 0.5, 0.4015], ["Si", 0.6667, 0.8333, 0.4015], ["Si", 0.5, 1.0, 0.4015], ["Si", 0.6667, 0.3333, 0.4015], ["Si", 0.8333, 0.6667, 0.4015], ["Si", 0.8333, 0.1667, 0.4015], ["C", 0.1667, 0.6667, 0.3869], ["C", 0.3333, 0.0, 0.3869], ["C", 0.1667, 0.1667, 0.3869], ["C", 0.3333, 0.5, 0.3869], ["C", 0.5, 0.8333, 0.3869], ["C", 0.5, 0.3333, 0.3869], ["C", 0.6667, 0.6667, 0.3869], ["C", 0.8333, 0.0, 0.3869], ["C", 0.6667, 0.1667, 0.3869], ["C", 0.8333, 0.5, 0.3869], ["C", 0.0, 0.8333, 0.3869], ["C", 0.0, 0.3333, 0.3869], ["H", 0.1667, 0.6667, 0.3621], ["H", 0.3333, 0.0, 0.3621], ["H", 0.1667, 0.1667, 0.3621], ["H", 0.3333, 0.5, 0.3621], ["H", 0.5, 0.8333, 0.3621], ["H", 0.5, 0.3333, 0.3621], ["H", 0.6667, 0.6667, 0.3621], ["H", 0.8333, 0.0, 0.3621], ["H", 0.6667, 0.1667, 0.3621], ["H", 0.8333, 0.5, 0.3621], ["H", 0.0, 0.8333, 0.3621], ["H", 0.0, 0.3333, 0.3621], ["Si", 0.0012, 0.502, 0.0], ["Si", 0.1663, 0.8307, 0.0004], ["Si", 0.0035, 0.0041, 0.0008], ["Si", 0.172, 0.3367, 0.0005], ["Si", 0.3296, 0.6702, 0.0001], ["Si", 0.3323, 0.1608, 0.0], ["Si", 0.4957, 0.4951, 0.0009], ["Si", 0.6603, 0.8258, 0.0006], ["Si", 0.5084, 0.0059, 0.9986], ["Si", 0.6718, 0.3317, 0.9998], ["Si", 0.8293, 0.6709, 0.9974], ["Si", 0.8343, 0.158, 0.0006], ["C", 0.165, 0.6658, 0.0164], ["C", 0.3359, 0.9977, 0.0139], ["C", 0.1706, 0.1699, 0.0149], ["C", 0.3342, 0.5036, 0.0146], ["C", 0.499, 0.835, 0.0137], ["C", 0.5008, 0.3302, 0.0135], ["C", 0.6625, 0.6611, 0.0147], ["C", 0.8314, 0.9924, 0.0154], ["C", 0.6722, 0.1673, 0.0152], ["C", 0.8338, 0.5039, 0.0128], ["C", 0.9999, 0.8342, 0.0132], ["C", 0.0011, 0.3319, 0.013], ["Si", 0.1664, 0.6666, 0.0589], ["Si", 0.3341, 0.9992, 0.0579], ["Si", 0.1675, 0.1674, 0.0585], ["Si", 0.3334, 0.501, 0.0584], ["Si", 0.4995, 0.834, 0.0579], ["Si", 0.5003, 0.3326, 0.0579], ["Si", 0.666, 0.6653, 0.0583], ["Si", 0.8325, 0.998, 0.0586], ["Si", 0.6676, 0.1664, 0.0584], ["Si", 0.8334, 0.5014, 0.0575], ["Si", 0.9994, 0.8329, 0.0577], ["Si", 0.0003, 0.3331, 0.0578], ["C", 0.1667, 0.5, 0.0728], ["C", 0.3333, 0.8333, 0.0728], ["C", 0.1667, 1.0, 0.0728], ["C", 0.3333, 0.3333, 0.0728], ["C", 0.5, 0.6667, 0.0728], ["C", 0.5, 0.1667, 0.0728], ["C", 0.6667, 0.5, 0.0728], ["C", 0.8333, 0.8333, 0.0728], ["C", 0.6667, 1.0, 0.0728], ["C", 0.8333, 0.3333, 0.0728], ["C", 0.0, 0.6667, 0.0728], ["C", 0.0, 0.1667, 0.0728], ["Si", 0.1667, 0.5, 0.1166], ["Si", 0.3333, 0.8333, 0.1166], ["Si", 0.1667, 1.0, 0.1166], ["Si", 0.3333, 0.3333, 0.1166], ["Si", 0.5, 0.6667, 0.1166], ["Si", 0.5, 0.1667, 0.1166], ["Si", 0.6667, 0.5, 0.1166], ["Si", 0.8333, 0.8333, 0.1166], ["Si", 0.6667, 1.0, 0.1166], ["Si", 0.8333, 0.3333, 0.1166], ["Si", 0.0, 0.6667, 0.1166], ["Si", 0.0, 0.1667, 0.1166], ["C", 0.1667, 0.6667, 0.1313], ["C", 0.3333, 0.0, 0.1313], ["C", 0.1667, 0.1667, 0.1313], ["C", 0.3333, 0.5, 0.1313], ["C", 0.5, 0.8333, 0.1313], ["C", 0.5, 0.3333, 0.1313], ["C", 0.6667, 0.6667, 0.1313], ["C", 0.8333, 0.0, 0.1313], ["C", 0.6667, 0.1667, 0.1313], ["C", 0.8333, 0.5, 0.1313], ["C", 0.0, 0.8333, 0.1313], ["C", 0.0, 0.3333, 0.1313], ["Si", 0.1667, 0.6667, 0.175], ["Si", 0.3333, 0.0, 0.175], ["Si", 0.1667, 0.1667, 0.175], ["Si", 0.3333, 0.5, 0.175], ["Si", 0.5, 0.8333, 0.175], ["Si", 0.5, 0.3333, 0.175], ["Si", 0.6667, 0.6667, 0.175], ["Si", 0.8333, 0.0, 0.175], ["Si", 0.6667, 0.1667, 0.175], ["Si", 0.8333, 0.5, 0.175], ["Si", 0.0, 0.8333, 0.175], ["Si", 0.0, 0.3333, 0.175], ["C", 1.0, 0.5, 0.1894], ["C", 0.1667, 0.8333, 0.1894], ["C", 0.0, 0.0, 0.1894], ["C", 0.1667, 0.3333, 0.1894], ["C", 0.3333, 0.6667, 0.1894], ["C", 0.3333, 0.1667, 0.1894], ["C", 0.5, 0.5, 0.1894], ["C", 0.6667, 0.8333, 0.1894], ["C", 0.5, 1.0, 0.1894], ["C", 0.6667, 0.3333, 0.1894], ["C", 0.8333, 0.6667, 0.1894], ["C", 0.8333, 0.1667, 0.1894], ["Si", 1.0, 0.5, 0.2333], ["Si", 0.1667, 0.8333, 0.2333], ["Si", 0.0, 0.0, 0.2333], ["Si", 0.1667, 0.3333, 0.2333], ["Si", 0.3333, 0.6667, 0.2333], ["Si", 0.3333, 0.1667, 0.2333], ["Si", 0.5, 0.5, 0.2333], ["Si", 0.6667, 0.8333, 0.2333], ["Si", 0.5, 1.0, 0.2333], ["Si", 0.6667, 0.3333, 0.2333], ["Si", 0.8333, 0.6667, 0.2333], ["Si", 0.8333, 0.1667, 0.2333], ["C", 0.1667, 0.6667, 0.2479], ["C", 0.3333, 0.0, 0.2479], ["C", 0.1667, 0.1667, 0.2479], ["C", 0.3333, 0.5, 0.2479], ["C", 0.5, 0.8333, 0.2479], ["C", 0.5, 0.3333, 0.2479], ["C", 0.6667, 0.6667, 0.2479], ["C", 0.8333, 0.0, 0.2479], ["C", 0.6667, 0.1667, 0.2479], ["C", 0.8333, 0.5, 0.2479], ["C", 0.0, 0.8333, 0.2479], ["C", 0.0, 0.3333, 0.2479], ["H", 0.1667, 0.6667, 0.2727], ["H", 0.3333, 0.0, 0.2727], ["H", 0.1667, 0.1667, 0.2727], ["H", 0.3333, 0.5, 0.2727], ["H", 0.5, 0.8333, 0.2727], ["H", 0.5, 0.3333, 0.2727], ["H", 0.6667, 0.6667, 0.2727], ["H", 0.8333, 0.0, 0.2727], ["H", 0.6667, 0.1667, 0.2727], ["H", 0.8333, 0.5, 0.2727], ["H", 0.0, 0.8333, 0.2727], ["H", 0.0, 0.3333, 0.2727], ["Si", 0.1568, 0.6687, 0.7387], ["O", 0.8611, 0.6685, 0.672], ["O", 0.8567, 0.5525, 0.9019], ["O", 0.9995, 0.8501, 0.718], ["O", 0.0077, 0.4125, 0.8036], ["Si", 0.4281, 0.9526, 0.7123], ["O", 0.3281, 0.2957, 0.9186], ["O", 0.8089, 0.6902, 0.9598], ["O", 0.8269, 0.9132, 0.9221], ["Si", 0.2232, 0.2445, 0.7511], ["O", 0.15, 0.6736, 0.9106], ["O", 0.8647, 0.5695, 0.806], ["O", 0.002, 0.3162, 0.7152], ["O", 0.3235, 0.885, 0.8679], ["Si", 0.972, 0.9837, 0.7134], ["O", 0.996, 0.1931, 0.9153], ["O", 0.8101, 0.7408, 0.7685], ["O", 0.5984, 0.0512, 0.8629], ["O", 0.8044, 0.5166, 0.7469], ["O", 0.59, 0.6859, 0.7247], ["O", 0.4069, 0.1305, 0.8095], ["O", 0.2777, 0.8291, 0.727], ["O", 0.6429, 0.3355, 0.669], ["Si", 0.5084, 0.3447, 0.6851], ["O", 0.4359, 0.5173, 0.8619], ["O", 0.0207, 0.5613, 0.8527], ["O", 0.8772, 0.1897, 0.8633], ["O", 0.2982, 0.2867, 0.8296], ["Si", 0.7276, 0.7557, 0.9379], ["Si", 0.908, 0.2633, 0.8977], ["Si", 0.739, 0.159, 0.8422], ["Si", 0.3417, 0.1483, 0.9254], ["O", 0.5406, 0.034, 0.9612], ["Si", 0.1584, 0.6669, 0.9474], ["O", 0.1617, 0.8096, 0.9628], ["Si", 0.7103, 0.7961, 0.7507], ["O", 0.3996, 0.6775, 0.674], ["O", 0.2166, 0.5942, 0.7727], ["P", 0.3902, 0.4582, 0.8281], ["O", 0.3048, 0.6721, 0.9624], ["P", 0.9997, 0.5943, 0.8886], ["O", 0.4575, 0.9896, 0.6742], ["P", 0.162, 0.4593, 0.7919], ["O", 0.2209, 0.0119, 0.9072], ["O", 0.177, 0.3746, 0.671], ["P", 0.3344, 0.4132, 0.9399], ["O", 0.4549, 0.096, 0.73], ["Si", 0.1943, 0.9181, 0.875], ["O", 0.2186, 0.5716, 0.7186], ["Si", 0.9174, 0.0665, 0.9402], ["Si", 0.6782, 0.3595, 0.7391], ["O", 0.0615, 0.7052, 0.7654], ["O", 0.3271, 0.1897, 0.7632], ["O", 0.6135, 0.2704, 0.7702], ["O", 0.0041, 0.4333, 0.8979], ["Si", 0.8899, 0.6433, 0.7719], ["Si", 0.4486, 0.1275, 0.77], ["O", 0.0216, 0.522, 0.9626], ["Si", 0.6274, 0.1819, 0.9388], ["O", 0.6741, 0.8334, 0.6719], ["O", 0.9413, 0.4367, 0.6716], ["P", 0.3529, 0.1713, 0.8383], ["Si", 0.0068, 0.7406, 0.6939], ["O", 0.817, 0.9359, 0.7288], ["O", 0.1611, 0.3266, 0.7765], ["O", 0.5379, 0.8901, 0.7164], ["O", 0.1996, 0.3549, 0.9611], ["O", 0.555, 0.3739, 0.7203], ["O", 0.3201, 0.143, 0.9628], ["O", 0.2594, 0.4917, 0.8218], ["O", 0.5, 0.1777, 0.9186], ["O", 0.6288, 0.8436, 0.7755], ["O", 0.6831, 0.3194, 0.9625], ["O", 0.0267, 0.6224, 0.7118], ["O", 0.3592, 0.2019, 0.6727], ["O", 0.2845, 0.3673, 0.724], ["O", 0.8366, 0.1274, 0.9636], ["O", 0.4548, 0.2346, 0.864], ["O", 0.3456, 0.5294, 0.9174], ["O", 0.6211, 0.652, 0.9106], ["Si", 0.9106, 0.4694, 0.8251], ["O", 0.638, 0.7962, 0.9633], ["O", 0.9927, 0.0185, 0.6757], ["Si", 0.1822, 0.4176, 0.707], ["O", 0.0446, 0.7705, 0.8766], ["O", 0.7509, 0.1985, 0.9154], ["O", 0.5031, 0.5176, 0.8047], ["P", 0.8805, 0.308, 0.6946], ["Si", 0.544, 0.7628, 0.6975], ["O", 0.1476, 0.8373, 0.6719], ["O", 0.4746, 0.986, 0.7777], ["O", 0.0827, 0.1148, 0.7349], ["Si", 0.4692, 0.8858, 0.8594], ["O", 0.7671, 0.3212, 0.8348], ["O", 0.5052, 0.4846, 0.6706], ["O", 0.72, 0.0738, 0.8099], ["O", 0.4826, 0.7728, 0.8833], ["O", 0.4779, 0.8324, 0.8248], ["Si", 0.5738, 0.9346, 0.7956], ["O", 0.7622, 0.292, 0.7165], ["Si", 0.4789, 0.6257, 0.8917], ["O", 0.0165, 0.0322, 0.9635], ["O", 0.2043, 0.0321, 0.8472], ["O", 0.4691, 0.4759, 0.9616], ["O", 0.8236, 0.1724, 0.6735]]}, "definitions": "The barrier for holes is the channel's valence edge less the insulator's, and that for electrons is the insulator's conduction edge less the channel's. By our own rule, the glass's valence edge passes over one filled level for every 20 anions, which in oxides usually puts it 0.2 to 0.7 eV under the highest, and with nitrogen can put it further. Its conduction edge passes over up to as many empty levels that are spread over fewer than ten atoms.", "run_times": ["r²SCAN and HSE06 on the channel's crystal (8 atoms): 8 s on 16 vCPUs (Intel Xeon).", "melt, quench and vibrations of the glass with PET-MAD, 6 runs (124 atoms): 1,257 to 6,115 s each on 4 vCPUs (AMD EPYC, Intel Xeon).", "r²SCAN relaxation of the glass in the DFT code, 6 runs (124 atoms): 129 to 330 s each on 16 vCPUs (AMD EPYC, Intel Xeon).", "levels of the glass in the DFT code, once with HSE06 and twice with dielectric-dependent PBE0, 6 runs (124 atoms): 301 to 378 s each on 16 vCPUs (AMD EPYC).", "melt and quench of the insulator on the channel with PET-MAD, 10 runs (273 atoms): 1,399 to 3,862 s each on 16 vCPUs (AMD EPYC, Intel Xeon).", "r²SCAN relaxation of the stack in the DFT code, 10 runs (369 atoms): 152 to 382 s each on 16 vCPUs (AMD EPYC, Intel Xeon)."]}